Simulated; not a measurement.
{"property": "binding of a point defect to a dislocation", "host": "GaAs", "host_structure": "zinc-blende", "dislocation": "30° Shockley partial", "burgers_vector": "1/6⟨112⟩, 2.31 Å long", "line": "⟨110⟩", "glide_plane": "{111}", "core": "As core", "form": "glide set, with its core atoms paired along the line", "defect": "interstitial Zn", "series": ["Interstitials at the 30° Shockley partial (As core) in GaAs, by defect", "Interstitial Zn at the dislocations of GaAs, by dislocation"], "definition": "The defect's energy in the perfect crystal less that at its best place found at the core, each over the same cell without it, so that a positive value means attraction. The defect is defined by the atoms added and removed, and may take any shape. The main value has the Fermi level at the middle of each method's own gap, and on each side the charge that HSE06 makes stable there, among those found. The cores' own bands keep their filling.", "cell": "A periodic cell of 576 atoms, 16.0 Å long along the line, has two straight dislocations of opposite sign, joined by a ribbon of intrinsic stacking fault. Each lies 19 Å from the nearest other, and the cell was strained to cancel its mean stress, except along the line. The two cores are chemically unlike, and can carry opposite charges, which shifts each one's electrostatic potential. One dislocation takes the defect.", "method": "Plane-wave PAW DFT in our DFT code, at 0 K, with no vibrations or spin–orbit coupling. Every run has a cutoff of 330 eV (the middle of its fade, and below the program's default for many elements), with our DFT code's larger frozen core for As, and Gaussian smearing of 0.01 eV. r²SCAN relaxed the structures, at its own lattice. The values in HSE06 and a dielectric-dependent r²SCAN hybrid (8.6% exact exchange, which is 1/ε∞ in r²SCAN) are single points on those. Each supercell's energy follows our DFT code's search for lower electronic states, magnetic ones included. The reference is a perfect supercell of 576 atoms with the same length along the line. Forces are under 0.02 eV/Å, at the k-point (¼, ¼, ¼). Charged cells have Kumagai and Oba's correction, with r²SCAN's static permittivity (a mean of 13.7), and the two cells are aligned by the potential at the atoms farthest from the cores. A charge counts only where our own test finds its carriers bound to the defect, and not spread through the cell or along a core. A carrier that only a hybrid's own relaxation would trap is missed.", "search": "At the core the learned potential PET-MAD made 96 relaxations, from unlike hollows and other places and from random leaps. At each charge of the main search another learned potential relaxed 76 starts. In 96 more in all, the interstitial had changed places with a near atom. DFT relaxed 16 structures: the lowest of those, and at other charges its own lowest, and some for their likeness to the crystal's best. The perfect crystal was searched likewise, with 12 in DFT.", "known_errors": "This kind of calculation missed its small check against measurements. In Si, r²SCAN binds neutral O 44% and neutral B 90% more strongly than measured, and neutral Au 53% more weakly, though measurements average over sites. A weaker check of sites, mostly against images of nitride alloys, passed with 9 of 10: in eight cases in GaN, AlN and diamond (four from one experiment) r²SCAN puts the solute on the observed side of the core, as its size alone would, and in GaN it picks the dislocation that gathers more Al, but not the one that gathers more Mg. Binding energies in other hosts, and the charge levels, are unchecked. In 15 repeats, a cell with 1.8 times the atoms changed r²SCAN's binding by 0.025 eV (3%) on average, and by up to 0.08 eV (20%) for a charged dopant in GaAs. In 5, a longer line changed it by 0.016 eV (1%) on average. In 29 random cases, two searches from different seeds, one twice as wide and neither with exchanges of atoms, gave main values within 0.05 eV in 25. For a vacancy and an interstitial in SiC they differed by 0.6 and 0.7 eV (19 and 66%). In 6 cases the energy at some charge differed by over 0.1 eV, so the other charges and the levels are less sure. On 67 bindings in 14 semiconductors, r²SCAN in VASP differed by 0.024 eV (2%) on average, and at most by 0.18 eV (43%), for Cu in InP. That leaves out five in which VASP ended in another spin state, and those in which it gave no value. In 58 tests of r²SCAN, PBEsol and RPBE on small cells, these settings gave forces within 0.5% of those at 600 eV with the default cores.", "charge": {"at_the_core": 0, "in_the_perfect_crystal": 2}, "binding_energy_eV": {"r²SCAN": 2.17, "HSE06": 2.07, "dielectric-dependent r²SCAN hybrid": 2.23}, "by_charge": {"+2": {"r²SCAN at the core": "4 As + 3 Ga at 2.55–3.13 Å, 0.0 μB, and metastable, as freeing carriers to a band gains 1.22 eV", "r²SCAN in the perfect crystal": "4 As + 6 Ga at 2.51–2.94 Å, 0.0 μB"}, "+1": {"r²SCAN at the core": "leaves holes in a band", "r²SCAN in the perfect crystal": "4 As + 6 Ga at 2.53–2.92 Å, 1.0 μB"}, "0": {"r²SCAN at the core": "2 As + 1 Ga at 2.32–2.78 Å, 0.0 μB", "r²SCAN in the perfect crystal": "4 As + 1 Ga at 2.34–2.58 Å, 0.0 μB", "binding_eV": {"r²SCAN": 2.31, "HSE06": 2.27}}, "−1": {"r²SCAN at the core": "2 As + 1 Ga at 2.32–2.80 Å, 1.0 μB, but not stable while the clean core is neutral, so the core itself may hold these carriers", "r²SCAN in the perfect crystal": "not calculated"}, "−2": {"r²SCAN at the core": "2 As + 1 Ga at 2.31–2.72 Å, 0.0 μB, but not stable while the clean core is neutral, so the core itself may hold these carriers", "r²SCAN in the perfect crystal": "leaves electrons in a band"}}, "charge_levels": {"about": "Transitions between the charges that count, in eV above the perfect crystal's valence edge, so with no shallow, hydrogen-like ones. HSE06 has only the charges that r²SCAN makes stable in or near its gap, at the core or in the crystal. The core's are given only within the window in which the clean core stays neutral, as judged by the clean array's bands and by opening a bond to trap two carriers.", "r²SCAN": {"crystal's_gap": 0.96, "in_the_perfect_crystal": {"+2/0": 0.55}, "window": [0.1, 0.65], "at_the_core": "none found", "binding_eV_with_the_Fermi_level_at_the_window's_ends": [1.41, 2.31]}, "HSE06": {"crystal's_gap": 1.36, "in_the_perfect_crystal": {"+2/0": 0.78}, "window": [0.12, 0.93], "at_the_core": "none found", "binding_eV_with_the_Fermi_level_at_the_window's_ends": [0.94, 2.27]}}, "by_place": {"about": "r²SCAN's binding at each unlike place that it relaxed, with the charge +2 there and in the perfect crystal. It leaves out 2 where the defect didn't hold that charge or the other dislocation changed, which may be lower.", "columns": ["x from the core's middle (Å)", "y", "the clean site's volume (% over the crystal's)", "nearest atoms", "binding (eV)"], "rows": [[-0.6, 1.5, 5.1, "4 As + 3 Ga at 2.55–3.13 Å"], [1.6, 4.9, 2.2, "4 As + 6 Ga at 2.51–3.03 Å"]]}, "structures_in_r²SCAN": {"about": "Of the main states. Atoms are given in Å from the guest, with z along the line, and at the core y normal to {111}. The crystal's nearest neighbours are 2.45 Å apart. An interstitial's clean site is the six nearest atoms of the clean cell. A Löwdin charge depends on its basis, and suits only a comparison of the two places.", "clean_core": {"period_ang": 8.02, "in_8.02_ang_of_line": {"rings_of_3_4_5_or_7_atoms": {"5": 3}, "atoms_without_their_four_usual_neighbours": {"As bonded to 1 As and 3 Ga": 2}}, "shortest_and_longest_bonds_ang": {"Ga–As": [2.4, 2.56], "As–As": [2.53, 2.53]}, "least_and_greatest_bond_angle_deg": [91, 124]}, "at_the_core": {"ang_from_the_core's_middle": 1.0, "side": "the extra half-plane's (compressed)", "clean_site's_Voronoi_volume_percent_over_the_crystal's": 3.0, "nearest_atoms": "2 As + 1 Ga at 2.32–2.78 Å", "host_atoms_that_moved_over_0.3_bonds": 2, "Lowdin_charge_e": 1.2, "moment_added_to_the_cell_muB": 0.0, "atoms": ["Zn 0.00 0.00 0.00", "As 0.12 0.01 2.32", "As 0.01 0.02 -2.35", "Ga -2.11 1.07 -1.45", "Ga 0.08 -2.40 -1.84", "Ga 2.31 1.03 1.92", "As -3.18 0.19 0.61", "Ga 2.25 1.00 -2.18", "Ga 0.09 -2.43 2.28", "As 1.22 -3.15 0.20", "As 3.39 0.18 -0.13", "Ga -2.05 1.06 2.68", "As -1.68 3.46 -0.99", "Ga -3.32 -2.29 0.47", "As -2.22 -3.16 -1.58", "Ga 3.50 -2.29 0.02", "As 1.97 3.42 1.44", "Ga 0.72 4.20 -0.66"]}, "in_the_perfect_crystal": {"nearest_atoms": "4 As + 6 Ga at 2.51–2.94 Å", "host_atoms_that_moved_over_0.3_bonds": 0, "Lowdin_charge_e": 1.4, "moment_added_to_the_cell_muB": 0.0, "charge_correction_eV": 0.21, "atoms": ["Zn 0.00 0.00 0.00", "As 0.00 -2.51 0.00", "As 2.36 0.84 0.00", "As -1.19 0.84 -2.05", "As -1.19 0.84 2.05", "Ga 2.40 -1.69 0.00", "Ga -1.20 -1.69 -2.08", "Ga -1.20 -1.69 2.08", "Ga 1.20 1.70 2.07", "Ga 1.20 1.70 -2.08", "Ga -2.40 1.70 0.00"]}}, "run_times": ["r²SCAN relaxation of the host alone in the dipole's cell, with a search for lower electronic states, in our DFT code (576 atoms): 48 s on one H200.", "a search of a defect's sites and shapes, with the learned potential PET-MAD, 2 runs (576 atoms): 199 to 479 s each on 16 vCPUs (AMD EPYC, Intel Xeon).", "r²SCAN relaxation of the defect in the dipole's cell, with a search for lower electronic states, in our DFT code, 14 runs (577 atoms): 45 to 98 s each on one H200.", "relaxations with a learned potential, and not DFT, 13 runs (577 atoms): 7 to 24 s each on one shared H100.", "r²SCAN relaxation of the defect in the dipole's cell, with a search for lower electronic states, in our DFT code, 2 runs (577 atoms): 114 to 196 s each on one H100.", "r²SCAN relaxation of the host after the guest has left, in the dipole's cell, with a search for lower electronic states, in our DFT code, 2 runs (576 atoms): 58 to 68 s each on one H200.", "r²SCAN relaxation of the host after the guest has left, in the dipole's cell, with a search for lower electronic states, in our DFT code (576 atoms): 63 s on one H100.", "HSE06 single point of the defect in the dipole's cell, with a search for lower electronic states, in our DFT code, 4 runs (577 atoms): 86 to 98 s each on one H200.", "HSE06 single point of the host alone in the dipole's cell, with a search for lower electronic states, in our DFT code (576 atoms): 93 s on one H100.", "r²SCAN relaxation of carriers that the clean core traps, in the dipole's cell, with a search for lower electronic states, in our DFT code (576 atoms): 52 s on one H200.", "r²SCAN relaxation of carriers that the clean core traps, in the dipole's cell, with a search for lower electronic states, in our DFT code (576 atoms): 54 s on one H100.", "HSE06 single point of carriers that the clean core traps, in the dipole's cell, with a search for lower electronic states, in our DFT code (576 atoms): 89 s on one H200.", "dielectric-dependent r²SCAN hybrid single point of the defect in the dipole's cell, with a search for lower electronic states, in our DFT code (577 atoms): 119 s on one H200.", "dielectric-dependent r²SCAN hybrid single point of the host alone in the dipole's cell, with a search for lower electronic states, in our DFT code (576 atoms): 113 s on one H200.", "r²SCAN relaxation of the host alone in the perfect supercell, with a search for lower electronic states, in our DFT code (576 atoms): 41 s on one H100.", "r²SCAN relaxation of the defect in the perfect supercell, with a search for lower electronic states, in our DFT code, 11 runs (577 atoms): 41 to 196 s each on one H200.", "r²SCAN relaxation of the defect in the perfect supercell, with a search for lower electronic states, in our DFT code (577 atoms): 59 s on one H100.", "HSE06 single point of the defect in the perfect supercell, with a search for lower electronic states, in our DFT code, 2 runs (577 atoms): 89 s each on one H200.", "HSE06 single point of the host alone in the perfect supercell, with a search for lower electronic states, in our DFT code (576 atoms): 87 s on one H200.", "dielectric-dependent r²SCAN hybrid single point of the defect in the perfect supercell, with a search for lower electronic states, in our DFT code (577 atoms): 115 s on one H200.", "dielectric-dependent r²SCAN hybrid single point of the host alone in the perfect supercell, with a search for lower electronic states, in our DFT code (576 atoms): 114 s on one H200."]}